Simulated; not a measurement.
{"formula": "CdZnSeS", "space_group": "R3m", "property": "phonon spectrum", "method": {"name": "harmonic phonons by finite displacements in r²SCAN", "program": "The DFT code for the forces and phonopy 4.13 for the interpolation, with our own scripts for the force constants and sums", "known_error": "In our tests of r²SCAN on insulators without moments, the highest optical frequency at Γ, without any longitudinal shift, was typically 1.3% from the measured one (91 crystals) and the entropy at 298 K 1.2% (62), with nine in ten within about 6 and 4%, but one soft polar mode was 30% too low."}, "notes": ["The force constants are from frozen waves at 8 distinct wavevectors, on a superlattice that is at least 16 Å across.", "The LO–TO splitting is from Born charges and ε∞ found by perturbation theory with r²SCAN.", "The optical frequencies at Γ are without the shift of the longitudinal modes.", "The sums over the modes are given whether or not the crystal survives to each temperature, and leave out anharmonicity and thermal expansion.", "An instability between the calculated wavevectors could be missed, as could a weak one to a uniform strain.", "The Debye temperature is that of a Debye spectrum with the same mean frequency, and can lie far from the usual one, which rests on the sound waves.", "The dispersion's lines are in the reciprocal axes of the conventional cell, and run from Γ up to the wave that doubles the primitive cell. A point with * is interpolated, which is least sure for the lowest branches, and can make a real mode imaginary. At ζ = 0 the longitudinal modes have their shift for that direction.", "Wavevectors q are in the reciprocal axes of the conventional cell.", "The remaining notes are on the crystal's structure and ground state.", "The gap in r²SCAN is typically 20 to 30% too narrow, by our tests."], "structure": {"cell": {"a": 4.045, "c": 20.293}, "sites": [["Cd", "3a", 0, 0, 0], ["Zn", "3a", 0, 0, 0.4908], ["Se", "3a", 0, 0, 0.6111], ["S", "3a", 0, 0, 0.1246]], "relaxed_in": "r²SCAN", "starting_structure": "a calculated one from the Alexandria database"}, "values": {"has_imaginary_modes": false, "highest_frequency_cm-1": 303, "optical_frequencies_at_gamma_cm-1": [47, 47, 162, 183, 183, 210, 218, 218, 277], "highest_longitudinal_frequency_at_gamma_cm-1": 303, "frequencies_at_zone_boundary_cm-1": {"q = (0, 1/2, 1)": [31, 45, 60, 77, 154, 173, 195, 205, 211, 232, 266, 273], "q = (0, 0, 3/2)": [31, 31, 45, 45, 100, 121, 184, 184, 218, 218, 240, 303], "q = (1/2, 0, 1/2)": [36, 67, 80, 80, 146, 154, 196, 208, 212, 232, 270, 282]}, "dispersion_cm-1": {"(ζ, 0, 0)": {"ζ = 0": [0, 0, 0, 47, 47, 162, 183, 195, 210, 218, 265, 277], "ζ = 3/8*": [35, 57, 73, 76, 135, 161, 194, 206, 210, 229, 271, 280], "ζ = 3/4": [37, 49, 69, 77, 114, 139, 190, 203, 214, 225, 266, 286], "ζ = 9/8*": [27, 44, 54, 64, 85, 136, 186, 192, 216, 221, 251, 294], "ζ = 3/2": [31, 45, 60, 77, 154, 173, 195, 205, 211, 232, 266, 273]}, "(ζ, ζ, 0)": {"ζ = 0": [0, 0, 0, 47, 47, 162, 183, 195, 210, 218, 265, 277], "ζ = 1/6*": [35, 52, 67, 81, 112, 156, 193, 203, 209, 230, 270, 280], "ζ = 1/4": [48, 60, 73, 94, 139, 156, 198, 206, 209, 242, 269, 279], "ζ = 1/3*": [53, 58, 69, 95, 152, 154, 200, 206, 211, 249, 266, 277], "ζ = 1/2": [31, 45, 60, 77, 154, 173, 195, 205, 211, 232, 266, 273]}, "(0, 0, ζ)": {"ζ = 0": [0, 0, 0, 47, 47, 162, 183, 183, 218, 218, 235, 303], "ζ = 3/8*": [11, 11, 32, 47, 47, 158, 183, 183, 218, 218, 236, 303], "ζ = 3/4*": [21, 21, 46, 46, 61, 146, 184, 184, 218, 218, 238, 303], "ζ = 9/8*": [28, 28, 46, 46, 86, 132, 184, 184, 218, 218, 239, 303], "ζ = 3/2": [31, 31, 45, 45, 100, 121, 184, 184, 218, 218, 240, 303]}}, "density_of_states": {"bin_width_cm-1": 20, "percent_of_modes": [0, 5, 12, 12, 5, 1, 3, 10, 1, 9, 16, 6, 2, 12, 4, 0]}, "mean_frequency_cm-1": 159, "mean_frequency_by_element_cm-1": {"Cd": 107, "Zn": 129, "Se": 161, "S": 238}, "debye_temperature_of_the_mean_frequency_K": 305, "widest_gap_cm-1": 10, "branch_groups": [{"branches": 6, "range_cm-1": [0, 173], "kinetic_energy_percent": {"Zn": 40, "Cd": 38, "Se": 16}}, {"branches": 6, "range_cm-1": [183, 303], "kinetic_energy_percent": {"S": 44, "Se": 34, "Cd": 12}}], "zero_point_energy_meV_per_atom": 29.5, "vibrational_free_energy_meV_per_atom": {"50 K": 28, "100 K": 23, "200 K": 1, "298 K": -32, "600 K": -177, "1000 K": -429}, "vibrational_entropy_J_per_K_mol_atoms": {"50 K": 5.9, "100 K": 14.4, "200 K": 27.9, "298 K": 37.0, "600 K": 53.8, "1000 K": 66.5}, "isochoric_heat_capacity_J_per_K_mol_atoms": {"50 K": 8.6, "100 K": 16.2, "200 K": 21.9, "298 K": 23.5, "600 K": 24.6, "1000 K": 24.8}, "isochoric_specific_heat_at_298_K_J_per_g_K": 0.325, "mean_on_site_force_constant_N_per_m": {"Cd": 108, "Zn": 78, "Se": 143, "S": 114}, "rms_displacement_along_one_axis_at_298_K_Å": {"Cd": 0.138, "Zn": 0.121, "Se": 0.121, "S": 0.104}, "rms_displacement_along_one_axis_at_0_K_Å": {"Cd": 0.047, "Zn": 0.05, "Se": 0.045, "S": 0.052}, "rms_displacement_by_axis_at_298_K_Å": {"Cd": {"c": 0.127, "perpendicular to c": 0.144}, "Zn": {"c": 0.118, "perpendicular to c": 0.122}, "Se": {"c": 0.107, "perpendicular to c": 0.127}, "S": {"c": 0.109, "perpendicular to c": 0.102}}}, "ground_state": {"method": "r²SCAN", "program": "dft", "energy_above_hull_meV_per_atom": 86, "magnetic_order": "none"}, "notes_on_the_results": {"notes": ["The zone's boundary is listed only where a wave doubles the cell. The softest mode there has 66% of its kinetic energy on Cd and 33% on Se, and moves the atoms mostly perpendicular to c. Cd moves furthest."]}, "run_times": {"this_property": ["r²SCAN single point, 29 runs: from 9 s (4 atoms, 256 k-points) to 25 s (8 atoms, 128 k-points) on 4 vCPUs (AMD EPYC), summing to 10 min.", "r²SCAN single point, 29 runs (16 atoms, 64 k-points): 11 to 24 s each on 16 vCPUs (AMD EPYC), summing to 8.3 min.", "r²SCAN DFPT permittivity and Born charges with their ground state (4 atoms, 256 k-points, 864-point k-mesh for the density and further k-points of its own for the field's response): 59 s on 4 vCPUs (AMD EPYC).", "phonopy, phonon spectrum and thermal properties from given force constants (4 atoms): 2 s on 4 vCPUs (AMD EPYC).", "phonopy, phonon density of states from given force constants (4 atoms): 2 s on 4 vCPUs (AMD EPYC).", "phonopy, phonon dispersion from given force constants (4 atoms): 2 s on 4 vCPUs (AMD EPYC).", "Together these used 3.0 vCPU-hours."]}}